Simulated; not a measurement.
{"series": "N at the O vacancy of amorphous InGa₃Zn₂O₈ in a stack of amorphous Al₂O₃ on amorphous InGa₃Zn₂O₈, by its depth at interface 1, amorphous InGa₃Zn₂O₈ under amorphous Al₂O₃", "what_changes": "its depth, and with it the local bonds and strain, which differ from site to site", "about": "These values are gathered from the members' own records, and the series may have further members that aren't given here. A pair of members is compared in the methods that have both. The methods disagree on it if two put it in opposite orders, each by more than any stated margin, and it's otherwise too close to tell if one is within that margin. Signs are counted likewise. A percentage is null where the mean size is within the margin. Agreement between methods doesn't show that they're right.", "quantities": [{"quantity": "the binding energy against the free atoms or radicals, in eV, with the Fermi level at mid-gap in amorphous InGa₃Zn₂O₈"}, {"quantity": "the energy that passivation takes up, in eV, with atoms exchanged with their elements and the Fermi level at mid-gap in amorphous InGa₃Zn₂O₈"}, {"quantity": "the level +5/+4 with the passivant, in eV over the valence edge of amorphous InGa₃Zn₂O₈", "methods_and_checks": ["Plane-wave PAW DFT, with waves that fade out about a cutoff of 510 eV and end at 561, the one k-point (¼, ¼, ¼) and 0.01 eV of Gaussian smearing. The meta-GGA r²SCAN and the screened hybrid HSE06 each relaxed all the atoms, at a fixed lattice. The learned potential PET-MAD proposed the forms. Each defect is in its lowest held charge, and a group such as OH is whole unless a note says otherwise. A layer's band edges are calculated apart, in the same functional on a k-mesh, and lined up by the potential at its inner atoms. They are the bulk material's, and lack a thin layer's confinement, though a monolayer's are those of the lone sheet. A crystal's have r²SCAN's shift from spin–orbit coupling, which nothing else has, and a glass's lie in the tails of its bands. Against 10 measured activation energies of H₂'s reaction with dangling bonds and of the H's loss, with zero-point terms, HSE06 was 0.35 eV off on average (16% of their size). That missed our marks, but beat predicting no change between like cases. The others' mean misses were: HISS 0.36 eV (17%), r²SCAN 0.39 eV (18%). At the Si and Ge of a channel, its barriers counted from H₂ in the gas were on average 0.33 eV too low (21%), and its energies to free an H atom 0.48 eV too high (18%). Some of the measured barriers count from H₂ dissolved in the oxide, which could move that first error by 0.1 eV (6%) either way. Those are all in Si, SiGe, SiC or SiO₂, and no other material's, passivant's or step's energy was checked. r²SCAN's anharmonic X–H stretches were on average 2.6% from 12 measured ones, some of them on free surfaces. That failed our check, as it did no better between like cases than predicting no change. Against 10 measured levels of dangling bonds at Si and SiC under SiO₂, HSE06 was 0.58 eV off on average (28% of the gap). That failed our check, as it did no better between like cases than predicting no change. On Si its +1/0 levels were on average 0.31 eV too low (28%), and its 0/−1 levels 0.13 eV too high (12%). On SiC those of a C adatom over a second-layer C, which may not be the measured centre, were 2.01 eV too high (62%). Against 46 measured levels of main-group defects in bulk crystals, placed in the middle of such stacks' channels, HSE06 gave a value for 43, and was 0.13 eV off on average (7% of the gap). That missed our marks, but beat predicting no change between like cases. Against 24 measured levels of transition metals placed likewise, HSE06 was 0.18 eV off on average (13% of the gap). That passed our check. Against 9 measured levels in insulators, which are less surely assigned, HSE06 gave a value for 7, and was 0.54 eV off on average (8% of the insulator's calculated gap), mostly too low. That missed our marks, but beat predicting no change between like cases. Against 36 measured valence offsets at insulators, HSE06 was 0.73 eV off on average (36% of their size), mostly too low. That missed our marks, but beat predicting no change between like cases. HSE06's isotropic hyperfine couplings were a median of 22% from 9 measured ones. That missed our marks, but beat predicting no change between like cases."], "members": [{"member": "at a depth of 0.3 Å (O216, which was bonded to one Al, one Ga and one Zn)", "note": "In HSE06's charge +5 the passivant has left the vacancy's neighbours, and bonds only to O138. That charge's energies and levels are those of the open vacancy with the passivant beside it. Bare: In charge +2 the atoms ended in different forms in HSE06 and r²SCAN, so part of their difference is one of structure. Bare: In HSE06's charge +2 the stack has rebonded well beyond the defect, and an atom over 5 Å away has moved by over 1 Å. Its energy and levels include that rearrangement. With the passivant: In r²SCAN charge +5 lies 1.25 eV lower, by its relaxation alone, once the defect has moved to a site nearby, which isn't counted here. With the passivant: In HSE06 these atoms have left their sites in the clean stack, by up to 3.2 Å: in charge +5, +4, +3 and +2, O138. The energies and levels of such a charge include that rearrangement. With the passivant: In charge +1 the atoms ended in different forms in HSE06 and r²SCAN, so part of their difference is one of structure. With the passivant: In HSE06 the far atoms' potential fits the model of charge +5 poorly, so its correction is less sure. ", "HSE06": 0.14, "HISS": 0.43, "TASK": -0.77, "r²SCAN": -0.59}, {"member": "at a depth of 1.1 Å (O117, which was bonded to two Ga and one In)", "note": "In HSE06's charge +5 the passivant has left the vacancy's neighbours, and bonds only to O83 and O225. The stack's own O83 lies within 1.2 Å of the vacant site, so that charge's energies and levels aren't those of an open vacancy. With the passivant: In HSE06 these atoms have left their sites in the clean stack, by up to 2.3 Å: in charge +5, O83; in charge +4, N271 and O83; in charge +3, +2 and +1, N271. The energies and levels of such a charge include that rearrangement. With the passivant: In HSE06's charge +5, +4 and +3 the stack has rebonded well beyond the defect, and an atom over 5 Å away has moved by over 1 Å. Its energy and levels include that rearrangement. With the passivant: In HSE06 the far atoms' potential fits the model of charge +5 and +4 poorly, so its correction is less sure.", "HSE06": 0.9, "TASK": 0.1, "r²SCAN": -0.04}, {"member": "at a depth of 2.6 Å (O74, which was bonded to two Zn and one Ga)", "note": "In HSE06's charge +4 the passivant has left the vacancy's neighbours, and bonds only to O103. That charge's energies and levels are those of the open vacancy with the passivant beside it. In HSE06's charge +3 and +2 the passivated vacancy has moved or spread, by the test that the bare one has. Such a charge's energies and levels include that rearrangement. Bare: In charge +2 and +1 the atoms ended in different forms in HSE06 and r²SCAN, so part of their difference is one of structure. Bare: In HSE06's charge +2 the stack has rebonded well beyond the defect, and an atom over 5 Å away has moved by over 1 Å. Its energy and levels include that rearrangement. With the passivant: In HSE06 these atoms have left their sites in the clean stack, by up to 2.9 Å: in charge +5, N271 and Zn60; in charge +4, Zn60 and O83; in charge +3 and +2, N271 and O83. The energies and levels of such a charge include that rearrangement. With the passivant: In HSE06's charge +5 and +4 the stack has rebonded well beyond the defect, and an atom over 5 Å away has moved by over 1 Å. Its energy and levels include that rearrangement. With the passivant: In HSE06 the far atoms' potential fits the model of charge +5, +4 and +3 poorly, so its correction is less sure.", "HISS": 1.87, "TASK": 0.45, "r²SCAN": 0.48}, {"member": "at a depth of 4.9 Å (O75, which was bonded to one Ga, one In and one Zn)", "note": "In HSE06's charge +5 and +4 the passivated vacancy has moved or spread, by the test that the bare one has. Such a charge's energies and levels include that rearrangement. With the passivant: In HSE06 these atoms have left their sites in the clean stack, by up to 2.4 Å: in charge +5 and +4, N271, Zn50 and O224; in charge +3, N271 and O224; in charge +2, O224. The energies and levels of such a charge include that rearrangement. "}]}, {"quantity": "the level +4/+3 with the passivant, in eV over the valence edge of amorphous InGa₃Zn₂O₈", "methods_and_checks": ["Plane-wave PAW DFT, with waves that fade out about a cutoff of 510 eV and end at 561, the one k-point (¼, ¼, ¼) and 0.01 eV of Gaussian smearing. The meta-GGA r²SCAN and the screened hybrid HSE06 each relaxed all the atoms, at a fixed lattice. The learned potential PET-MAD proposed the forms. Each defect is in its lowest held charge, and a group such as OH is whole unless a note says otherwise. A layer's band edges are calculated apart, in the same functional on a k-mesh, and lined up by the potential at its inner atoms. They are the bulk material's, and lack a thin layer's confinement, though a monolayer's are those of the lone sheet. A crystal's have r²SCAN's shift from spin–orbit coupling, which nothing else has, and a glass's lie in the tails of its bands. Against 10 measured activation energies of H₂'s reaction with dangling bonds and of the H's loss, with zero-point terms, HSE06 was 0.35 eV off on average (16% of their size). That missed our marks, but beat predicting no change between like cases. The others' mean misses were: HISS 0.36 eV (17%), r²SCAN 0.39 eV (18%). At the Si and Ge of a channel, its barriers counted from H₂ in the gas were on average 0.33 eV too low (21%), and its energies to free an H atom 0.48 eV too high (18%). Some of the measured barriers count from H₂ dissolved in the oxide, which could move that first error by 0.1 eV (6%) either way. Those are all in Si, SiGe, SiC or SiO₂, and no other material's, passivant's or step's energy was checked. r²SCAN's anharmonic X–H stretches were on average 2.6% from 12 measured ones, some of them on free surfaces. That failed our check, as it did no better between like cases than predicting no change. Against 10 measured levels of dangling bonds at Si and SiC under SiO₂, HSE06 was 0.58 eV off on average (28% of the gap). That failed our check, as it did no better between like cases than predicting no change. On Si its +1/0 levels were on average 0.31 eV too low (28%), and its 0/−1 levels 0.13 eV too high (12%). On SiC those of a C adatom over a second-layer C, which may not be the measured centre, were 2.01 eV too high (62%). Against 46 measured levels of main-group defects in bulk crystals, placed in the middle of such stacks' channels, HSE06 gave a value for 43, and was 0.13 eV off on average (7% of the gap). That missed our marks, but beat predicting no change between like cases. Against 24 measured levels of transition metals placed likewise, HSE06 was 0.18 eV off on average (13% of the gap). That passed our check. Against 9 measured levels in insulators, which are less surely assigned, HSE06 gave a value for 7, and was 0.54 eV off on average (8% of the insulator's calculated gap), mostly too low. That missed our marks, but beat predicting no change between like cases. Against 36 measured valence offsets at insulators, HSE06 was 0.73 eV off on average (36% of their size), mostly too low. That missed our marks, but beat predicting no change between like cases. HSE06's isotropic hyperfine couplings were a median of 22% from 9 measured ones. That missed our marks, but beat predicting no change between like cases."], "members": [{"member": "at a depth of 0.3 Å (O216, which was bonded to one Al, one Ga and one Zn)", "note": "In HSE06's charge +5 the passivant has left the vacancy's neighbours, and bonds only to O138. That charge's energies and levels are those of the open vacancy with the passivant beside it. Bare: In charge +2 the atoms ended in different forms in HSE06 and r²SCAN, so part of their difference is one of structure. Bare: In HSE06's charge +2 the stack has rebonded well beyond the defect, and an atom over 5 Å away has moved by over 1 Å. Its energy and levels include that rearrangement. With the passivant: In r²SCAN charge +5 lies 1.25 eV lower, by its relaxation alone, once the defect has moved to a site nearby, which isn't counted here. With the passivant: In HSE06 these atoms have left their sites in the clean stack, by up to 3.2 Å: in charge +5, +4, +3 and +2, O138. The energies and levels of such a charge include that rearrangement. With the passivant: In charge +1 the atoms ended in different forms in HSE06 and r²SCAN, so part of their difference is one of structure. With the passivant: In HSE06 the far atoms' potential fits the model of charge +5 poorly, so its correction is less sure. ", "HSE06": 1.0, "TASK": 0.07, "r²SCAN": 0.22}, {"member": "at a depth of 1.1 Å (O117, which was bonded to two Ga and one In)", "note": "In HSE06's charge +5 the passivant has left the vacancy's neighbours, and bonds only to O83 and O225. The stack's own O83 lies within 1.2 Å of the vacant site, so that charge's energies and levels aren't those of an open vacancy. With the passivant: In HSE06 these atoms have left their sites in the clean stack, by up to 2.3 Å: in charge +5, O83; in charge +4, N271 and O83; in charge +3, +2 and +1, N271. The energies and levels of such a charge include that rearrangement. With the passivant: In HSE06's charge +5, +4 and +3 the stack has rebonded well beyond the defect, and an atom over 5 Å away has moved by over 1 Å. Its energy and levels include that rearrangement. With the passivant: In HSE06 the far atoms' potential fits the model of charge +5 and +4 poorly, so its correction is less sure.", "r²SCAN": 0.39}, {"member": "at a depth of 2.6 Å (O74, which was bonded to two Zn and one Ga)", "note": "In HSE06 these two charges are never the lowest together. In HSE06's charge +4 the passivant has left the vacancy's neighbours, and bonds only to O103. That charge's energies and levels are those of the open vacancy with the passivant beside it. In HSE06's charge +3 and +2 the passivated vacancy has moved or spread, by the test that the bare one has. Such a charge's energies and levels include that rearrangement. Bare: In charge +2 and +1 the atoms ended in different forms in HSE06 and r²SCAN, so part of their difference is one of structure. Bare: In HSE06's charge +2 the stack has rebonded well beyond the defect, and an atom over 5 Å away has moved by over 1 Å. Its energy and levels include that rearrangement. With the passivant: In HSE06 these atoms have left their sites in the clean stack, by up to 2.9 Å: in charge +5, N271 and Zn60; in charge +4, Zn60 and O83; in charge +3 and +2, N271 and O83. The energies and levels of such a charge include that rearrangement. With the passivant: In HSE06's charge +5 and +4 the stack has rebonded well beyond the defect, and an atom over 5 Å away has moved by over 1 Å. Its energy and levels include that rearrangement. With the passivant: In HSE06 the far atoms' potential fits the model of charge +5, +4 and +3 poorly, so its correction is less sure.", "HSE06": 1.98, "HISS": 2.56, "TASK": 0.73, "r²SCAN": 1.02}, {"member": "at a depth of 4.9 Å (O75, which was bonded to one Ga, one In and one Zn)", "note": "In HSE06 these two charges are never the lowest together. In HSE06's charge +5 and +4 the passivated vacancy has moved or spread, by the test that the bare one has. Such a charge's energies and levels include that rearrangement. With the passivant: In HSE06 these atoms have left their sites in the clean stack, by up to 2.4 Å: in charge +5 and +4, N271, Zn50 and O224; in charge +3, N271 and O224; in charge +2, O224. The energies and levels of such a charge include that rearrangement. ", "HSE06": 1.6, "HISS": 1.89, "TASK": 0.14, "r²SCAN": 0.61}]}, {"quantity": "the level +3/+2 with the passivant, in eV over the valence edge of amorphous InGa₃Zn₂O₈", "methods_and_checks": ["Plane-wave PAW DFT, with waves that fade out about a cutoff of 510 eV and end at 561, the one k-point (¼, ¼, ¼) and 0.01 eV of Gaussian smearing. The meta-GGA r²SCAN and the screened hybrid HSE06 each relaxed all the atoms, at a fixed lattice. The learned potential PET-MAD proposed the forms. Each defect is in its lowest held charge, and a group such as OH is whole unless a note says otherwise. A layer's band edges are calculated apart, in the same functional on a k-mesh, and lined up by the potential at its inner atoms. They are the bulk material's, and lack a thin layer's confinement, though a monolayer's are those of the lone sheet. A crystal's have r²SCAN's shift from spin–orbit coupling, which nothing else has, and a glass's lie in the tails of its bands. Against 10 measured activation energies of H₂'s reaction with dangling bonds and of the H's loss, with zero-point terms, HSE06 was 0.35 eV off on average (16% of their size). That missed our marks, but beat predicting no change between like cases. The others' mean misses were: HISS 0.36 eV (17%), r²SCAN 0.39 eV (18%). At the Si and Ge of a channel, its barriers counted from H₂ in the gas were on average 0.33 eV too low (21%), and its energies to free an H atom 0.48 eV too high (18%). Some of the measured barriers count from H₂ dissolved in the oxide, which could move that first error by 0.1 eV (6%) either way. Those are all in Si, SiGe, SiC or SiO₂, and no other material's, passivant's or step's energy was checked. r²SCAN's anharmonic X–H stretches were on average 2.6% from 12 measured ones, some of them on free surfaces. That failed our check, as it did no better between like cases than predicting no change. Against 10 measured levels of dangling bonds at Si and SiC under SiO₂, HSE06 was 0.58 eV off on average (28% of the gap). That failed our check, as it did no better between like cases than predicting no change. On Si its +1/0 levels were on average 0.31 eV too low (28%), and its 0/−1 levels 0.13 eV too high (12%). On SiC those of a C adatom over a second-layer C, which may not be the measured centre, were 2.01 eV too high (62%). Against 46 measured levels of main-group defects in bulk crystals, placed in the middle of such stacks' channels, HSE06 gave a value for 43, and was 0.13 eV off on average (7% of the gap). That missed our marks, but beat predicting no change between like cases. Against 24 measured levels of transition metals placed likewise, HSE06 was 0.18 eV off on average (13% of the gap). That passed our check. Against 9 measured levels in insulators, which are less surely assigned, HSE06 gave a value for 7, and was 0.54 eV off on average (8% of the insulator's calculated gap), mostly too low. That missed our marks, but beat predicting no change between like cases. Against 36 measured valence offsets at insulators, HSE06 was 0.73 eV off on average (36% of their size), mostly too low. That missed our marks, but beat predicting no change between like cases. HSE06's isotropic hyperfine couplings were a median of 22% from 9 measured ones. That missed our marks, but beat predicting no change between like cases."], "members": [{"member": "at a depth of 0.3 Å (O216, which was bonded to one Al, one Ga and one Zn)", "note": "In HSE06's charge +5 the passivant has left the vacancy's neighbours, and bonds only to O138. That charge's energies and levels are those of the open vacancy with the passivant beside it. Bare: In charge +2 the atoms ended in different forms in HSE06 and r²SCAN, so part of their difference is one of structure. Bare: In HSE06's charge +2 the stack has rebonded well beyond the defect, and an atom over 5 Å away has moved by over 1 Å. Its energy and levels include that rearrangement. With the passivant: In r²SCAN charge +5 lies 1.25 eV lower, by its relaxation alone, once the defect has moved to a site nearby, which isn't counted here. With the passivant: In HSE06 these atoms have left their sites in the clean stack, by up to 3.2 Å: in charge +5, +4, +3 and +2, O138. The energies and levels of such a charge include that rearrangement. With the passivant: In charge +1 the atoms ended in different forms in HSE06 and r²SCAN, so part of their difference is one of structure. With the passivant: In HSE06 the far atoms' potential fits the model of charge +5 poorly, so its correction is less sure. ", "HSE06": 1.6, "HISS": 2.17, "TASK": 1.02, "r²SCAN": 0.71}, {"member": "at a depth of 1.1 Å (O117, which was bonded to two Ga and one In)", "note": "In HSE06's charge +5 the passivant has left the vacancy's neighbours, and bonds only to O83 and O225. The stack's own O83 lies within 1.2 Å of the vacant site, so that charge's energies and levels aren't those of an open vacancy. With the passivant: In HSE06 these atoms have left their sites in the clean stack, by up to 2.3 Å: in charge +5, O83; in charge +4, N271 and O83; in charge +3, +2 and +1, N271. The energies and levels of such a charge include that rearrangement. With the passivant: In HSE06's charge +5, +4 and +3 the stack has rebonded well beyond the defect, and an atom over 5 Å away has moved by over 1 Å. Its energy and levels include that rearrangement. With the passivant: In HSE06 the far atoms' potential fits the model of charge +5 and +4 poorly, so its correction is less sure.", "HSE06": 1.74, "HISS": 2.33, "TASK": 1.08, "r²SCAN": 0.87}, {"member": "at a depth of 2.6 Å (O74, which was bonded to two Zn and one Ga)", "note": "In HSE06 these two charges are never the lowest together. In HSE06's charge +4 the passivant has left the vacancy's neighbours, and bonds only to O103. That charge's energies and levels are those of the open vacancy with the passivant beside it. In HSE06's charge +3 and +2 the passivated vacancy has moved or spread, by the test that the bare one has. Such a charge's energies and levels include that rearrangement. Bare: In charge +2 and +1 the atoms ended in different forms in HSE06 and r²SCAN, so part of their difference is one of structure. Bare: In HSE06's charge +2 the stack has rebonded well beyond the defect, and an atom over 5 Å away has moved by over 1 Å. Its energy and levels include that rearrangement. With the passivant: In HSE06 these atoms have left their sites in the clean stack, by up to 2.9 Å: in charge +5, N271 and Zn60; in charge +4, Zn60 and O83; in charge +3 and +2, N271 and O83. The energies and levels of such a charge include that rearrangement. With the passivant: In HSE06's charge +5 and +4 the stack has rebonded well beyond the defect, and an atom over 5 Å away has moved by over 1 Å. Its energy and levels include that rearrangement. With the passivant: In HSE06 the far atoms' potential fits the model of charge +5, +4 and +3 poorly, so its correction is less sure.", "HSE06": 1.71, "HISS": 2.31, "TASK": 0.81, "r²SCAN": 0.68}, {"member": "at a depth of 4.9 Å (O75, which was bonded to one Ga, one In and one Zn)", "note": "In HSE06 these two charges are never the lowest together. In HSE06's charge +5 and +4 the passivated vacancy has moved or spread, by the test that the bare one has. Such a charge's energies and levels include that rearrangement. With the passivant: In HSE06 these atoms have left their sites in the clean stack, by up to 2.4 Å: in charge +5 and +4, N271, Zn50 and O224; in charge +3, N271 and O224; in charge +2, O224. The energies and levels of such a charge include that rearrangement. ", "HSE06": 1.39, "HISS": 1.94, "TASK": 0.77, "r²SCAN": 0.5}], "agreement": {"margin": 0.05, "HISS against HSE06": {"on_each_member's_sign": {"agree": 4, "disagree": 0}, "on_each_pair's_order": {"agree": 5, "disagree": 0, "too_close_to_tell": 1}, "mean_difference": 0.578, "mean_absolute_difference_as_percent_of_the_mean_size": 35.9, "mean_absolute_difference_in_changes_between_members_as_percent_of_their_mean_size": 14.7}, "TASK against HSE06": {"on_each_member's_sign": {"agree": 4, "disagree": 0}, "on_each_pair's_order": {"agree": 3, "disagree": 1, "too_close_to_tell": 2}, "mean_difference": -0.69, "mean_absolute_difference_as_percent_of_the_mean_size": 42.9, "mean_absolute_difference_in_changes_between_members_as_percent_of_their_mean_size": 86.2}, "r²SCAN against HSE06": {"on_each_member's_sign": {"agree": 4, "disagree": 0}, "on_each_pair's_order": {"agree": 4, "disagree": 0, "too_close_to_tell": 2}, "mean_difference": -0.92, "mean_absolute_difference_as_percent_of_the_mean_size": 57.1, "mean_absolute_difference_in_changes_between_members_as_percent_of_their_mean_size": 41.4}}}, {"quantity": "the level +2/+1 with the passivant, in eV over the valence edge of amorphous InGa₃Zn₂O₈", "methods_and_checks": ["Plane-wave PAW DFT, with waves that fade out about a cutoff of 510 eV and end at 561, the one k-point (¼, ¼, ¼) and 0.01 eV of Gaussian smearing. The meta-GGA r²SCAN and the screened hybrid HSE06 each relaxed all the atoms, at a fixed lattice. The learned potential PET-MAD proposed the forms. Each defect is in its lowest held charge, and a group such as OH is whole unless a note says otherwise. A layer's band edges are calculated apart, in the same functional on a k-mesh, and lined up by the potential at its inner atoms. They are the bulk material's, and lack a thin layer's confinement, though a monolayer's are those of the lone sheet. A crystal's have r²SCAN's shift from spin–orbit coupling, which nothing else has, and a glass's lie in the tails of its bands. Against 10 measured activation energies of H₂'s reaction with dangling bonds and of the H's loss, with zero-point terms, HSE06 was 0.35 eV off on average (16% of their size). That missed our marks, but beat predicting no change between like cases. The others' mean misses were: HISS 0.36 eV (17%), r²SCAN 0.39 eV (18%). At the Si and Ge of a channel, its barriers counted from H₂ in the gas were on average 0.33 eV too low (21%), and its energies to free an H atom 0.48 eV too high (18%). Some of the measured barriers count from H₂ dissolved in the oxide, which could move that first error by 0.1 eV (6%) either way. Those are all in Si, SiGe, SiC or SiO₂, and no other material's, passivant's or step's energy was checked. r²SCAN's anharmonic X–H stretches were on average 2.6% from 12 measured ones, some of them on free surfaces. That failed our check, as it did no better between like cases than predicting no change. Against 10 measured levels of dangling bonds at Si and SiC under SiO₂, HSE06 was 0.58 eV off on average (28% of the gap). That failed our check, as it did no better between like cases than predicting no change. On Si its +1/0 levels were on average 0.31 eV too low (28%), and its 0/−1 levels 0.13 eV too high (12%). On SiC those of a C adatom over a second-layer C, which may not be the measured centre, were 2.01 eV too high (62%). Against 46 measured levels of main-group defects in bulk crystals, placed in the middle of such stacks' channels, HSE06 gave a value for 43, and was 0.13 eV off on average (7% of the gap). That missed our marks, but beat predicting no change between like cases. Against 24 measured levels of transition metals placed likewise, HSE06 was 0.18 eV off on average (13% of the gap). That passed our check. Against 9 measured levels in insulators, which are less surely assigned, HSE06 gave a value for 7, and was 0.54 eV off on average (8% of the insulator's calculated gap), mostly too low. That missed our marks, but beat predicting no change between like cases. Against 36 measured valence offsets at insulators, HSE06 was 0.73 eV off on average (36% of their size), mostly too low. That missed our marks, but beat predicting no change between like cases. HSE06's isotropic hyperfine couplings were a median of 22% from 9 measured ones. That missed our marks, but beat predicting no change between like cases."], "members": [{"member": "at a depth of 0.3 Å (O216, which was bonded to one Al, one Ga and one Zn)", "note": "In HSE06 these two charges are never the lowest together. In HSE06's charge +5 the passivant has left the vacancy's neighbours, and bonds only to O138. That charge's energies and levels are those of the open vacancy with the passivant beside it. Bare: In charge +2 the atoms ended in different forms in HSE06 and r²SCAN, so part of their difference is one of structure. Bare: In HSE06's charge +2 the stack has rebonded well beyond the defect, and an atom over 5 Å away has moved by over 1 Å. Its energy and levels include that rearrangement. With the passivant: In r²SCAN charge +5 lies 1.25 eV lower, by its relaxation alone, once the defect has moved to a site nearby, which isn't counted here. With the passivant: In HSE06 these atoms have left their sites in the clean stack, by up to 3.2 Å: in charge +5, +4, +3 and +2, O138. The energies and levels of such a charge include that rearrangement. With the passivant: In charge +1 the atoms ended in different forms in HSE06 and r²SCAN, so part of their difference is one of structure. With the passivant: In HSE06 the far atoms' potential fits the model of charge +5 poorly, so its correction is less sure. ", "HSE06": 2.78, "HISS": 3.4, "TASK": 1.83, "r²SCAN": 1.84}, {"member": "at a depth of 1.1 Å (O117, which was bonded to two Ga and one In)", "note": "In HSE06 these two charges are never the lowest together. In HSE06's charge +5 the passivant has left the vacancy's neighbours, and bonds only to O83 and O225. The stack's own O83 lies within 1.2 Å of the vacant site, so that charge's energies and levels aren't those of an open vacancy. With the passivant: In HSE06 these atoms have left their sites in the clean stack, by up to 2.3 Å: in charge +5, O83; in charge +4, N271 and O83; in charge +3, +2 and +1, N271. The energies and levels of such a charge include that rearrangement. With the passivant: In HSE06's charge +5, +4 and +3 the stack has rebonded well beyond the defect, and an atom over 5 Å away has moved by over 1 Å. Its energy and levels include that rearrangement. With the passivant: In HSE06 the far atoms' potential fits the model of charge +5 and +4 poorly, so its correction is less sure.", "HSE06": 2.34, "HISS": 3.02, "TASK": 1.36, "r²SCAN": 1.4}, {"member": "at a depth of 2.6 Å (O74, which was bonded to two Zn and one Ga)", "note": "In HSE06 these two charges are never the lowest together. In HSE06's charge +4 the passivant has left the vacancy's neighbours, and bonds only to O103. That charge's energies and levels are those of the open vacancy with the passivant beside it. In HSE06's charge +3 and +2 the passivated vacancy has moved or spread, by the test that the bare one has. Such a charge's energies and levels include that rearrangement. Bare: In charge +2 and +1 the atoms ended in different forms in HSE06 and r²SCAN, so part of their difference is one of structure. Bare: In HSE06's charge +2 the stack has rebonded well beyond the defect, and an atom over 5 Å away has moved by over 1 Å. Its energy and levels include that rearrangement. With the passivant: In HSE06 these atoms have left their sites in the clean stack, by up to 2.9 Å: in charge +5, N271 and Zn60; in charge +4, Zn60 and O83; in charge +3 and +2, N271 and O83. The energies and levels of such a charge include that rearrangement. With the passivant: In HSE06's charge +5 and +4 the stack has rebonded well beyond the defect, and an atom over 5 Å away has moved by over 1 Å. Its energy and levels include that rearrangement. With the passivant: In HSE06 the far atoms' potential fits the model of charge +5, +4 and +3 poorly, so its correction is less sure.", "HSE06": 1.37, "HISS": 2.12, "TASK": 0.02, "r²SCAN": 0.34}, {"member": "at a depth of 4.9 Å (O75, which was bonded to one Ga, one In and one Zn)", "note": "In HSE06's charge +5 and +4 the passivated vacancy has moved or spread, by the test that the bare one has. Such a charge's energies and levels include that rearrangement. With the passivant: In HSE06 these atoms have left their sites in the clean stack, by up to 2.4 Å: in charge +5 and +4, N271, Zn50 and O224; in charge +3, N271 and O224; in charge +2, O224. The energies and levels of such a charge include that rearrangement. ", "HSE06": 1.98, "HISS": 2.62, "TASK": 0.9, "r²SCAN": 0.96}], "agreement": {"margin": 0.05, "HISS against HSE06": {"on_each_member's_sign": {"agree": 4, "disagree": 0}, "on_each_pair's_order": {"agree": 6, "disagree": 0}, "mean_difference": 0.673, "mean_absolute_difference_as_percent_of_the_mean_size": 31.8, "mean_absolute_difference_in_changes_between_members_as_percent_of_their_mean_size": 9.4}, "TASK against HSE06": {"on_each_member's_sign": {"agree": 3, "disagree": 0, "too_close_to_tell": 1}, "on_each_pair's_order": {"agree": 6, "disagree": 0}, "mean_difference": -1.09, "mean_absolute_difference_as_percent_of_the_mean_size": 51.5, "mean_absolute_difference_in_changes_between_members_as_percent_of_their_mean_size": 28.3}, "r²SCAN against HSE06": {"on_each_member's_sign": {"agree": 4, "disagree": 0}, "on_each_pair's_order": {"agree": 6, "disagree": 0}, "mean_difference": -0.982, "mean_absolute_difference_as_percent_of_the_mean_size": 46.4, "mean_absolute_difference_in_changes_between_members_as_percent_of_their_mean_size": 7.6}}}, {"quantity": "the level +2/−1 with the passivant, in eV over the valence edge of amorphous InGa₃Zn₂O₈", "methods_and_checks": ["Plane-wave PAW DFT, with waves that fade out about a cutoff of 510 eV and end at 561, the one k-point (¼, ¼, ¼) and 0.01 eV of Gaussian smearing. The meta-GGA r²SCAN and the screened hybrid HSE06 each relaxed all the atoms, at a fixed lattice. The learned potential PET-MAD proposed the forms. Each defect is in its lowest held charge, and a group such as OH is whole unless a note says otherwise. A layer's band edges are calculated apart, in the same functional on a k-mesh, and lined up by the potential at its inner atoms. They are the bulk material's, and lack a thin layer's confinement, though a monolayer's are those of the lone sheet. A crystal's have r²SCAN's shift from spin–orbit coupling, which nothing else has, and a glass's lie in the tails of its bands. Against 10 measured activation energies of H₂'s reaction with dangling bonds and of the H's loss, with zero-point terms, HSE06 was 0.35 eV off on average (16% of their size). That missed our marks, but beat predicting no change between like cases. The others' mean misses were: HISS 0.36 eV (17%), r²SCAN 0.39 eV (18%). At the Si and Ge of a channel, its barriers counted from H₂ in the gas were on average 0.33 eV too low (21%), and its energies to free an H atom 0.48 eV too high (18%). Some of the measured barriers count from H₂ dissolved in the oxide, which could move that first error by 0.1 eV (6%) either way. Those are all in Si, SiGe, SiC or SiO₂, and no other material's, passivant's or step's energy was checked. r²SCAN's anharmonic X–H stretches were on average 2.6% from 12 measured ones, some of them on free surfaces. That failed our check, as it did no better between like cases than predicting no change. Against 10 measured levels of dangling bonds at Si and SiC under SiO₂, HSE06 was 0.58 eV off on average (28% of the gap). That failed our check, as it did no better between like cases than predicting no change. On Si its +1/0 levels were on average 0.31 eV too low (28%), and its 0/−1 levels 0.13 eV too high (12%). On SiC those of a C adatom over a second-layer C, which may not be the measured centre, were 2.01 eV too high (62%). Against 46 measured levels of main-group defects in bulk crystals, placed in the middle of such stacks' channels, HSE06 gave a value for 43, and was 0.13 eV off on average (7% of the gap). That missed our marks, but beat predicting no change between like cases. Against 24 measured levels of transition metals placed likewise, HSE06 was 0.18 eV off on average (13% of the gap). That passed our check. Against 9 measured levels in insulators, which are less surely assigned, HSE06 gave a value for 7, and was 0.54 eV off on average (8% of the insulator's calculated gap), mostly too low. That missed our marks, but beat predicting no change between like cases. Against 36 measured valence offsets at insulators, HSE06 was 0.73 eV off on average (36% of their size), mostly too low. That missed our marks, but beat predicting no change between like cases. HSE06's isotropic hyperfine couplings were a median of 22% from 9 measured ones. That missed our marks, but beat predicting no change between like cases."], "members": [{"member": "at a depth of 0.3 Å (O216, which was bonded to one Al, one Ga and one Zn)", "note": "In HSE06's charge +5 the passivant has left the vacancy's neighbours, and bonds only to O138. That charge's energies and levels are those of the open vacancy with the passivant beside it. Bare: In charge +2 the atoms ended in different forms in HSE06 and r²SCAN, so part of their difference is one of structure. Bare: In HSE06's charge +2 the stack has rebonded well beyond the defect, and an atom over 5 Å away has moved by over 1 Å. Its energy and levels include that rearrangement. With the passivant: In r²SCAN charge +5 lies 1.25 eV lower, by its relaxation alone, once the defect has moved to a site nearby, which isn't counted here. With the passivant: In HSE06 these atoms have left their sites in the clean stack, by up to 3.2 Å: in charge +5, +4, +3 and +2, O138. The energies and levels of such a charge include that rearrangement. With the passivant: In charge +1 the atoms ended in different forms in HSE06 and r²SCAN, so part of their difference is one of structure. With the passivant: In HSE06 the far atoms' potential fits the model of charge +5 poorly, so its correction is less sure. ", "HSE06": 2.44, "HISS": 3.06, "TASK": 1.18, "r²SCAN": 1.42}, {"member": "at a depth of 1.1 Å (O117, which was bonded to two Ga and one In)", "note": "In HSE06's charge +5 the passivant has left the vacancy's neighbours, and bonds only to O83 and O225. The stack's own O83 lies within 1.2 Å of the vacant site, so that charge's energies and levels aren't those of an open vacancy. With the passivant: In HSE06 these atoms have left their sites in the clean stack, by up to 2.3 Å: in charge +5, O83; in charge +4, N271 and O83; in charge +3, +2 and +1, N271. The energies and levels of such a charge include that rearrangement. With the passivant: In HSE06's charge +5, +4 and +3 the stack has rebonded well beyond the defect, and an atom over 5 Å away has moved by over 1 Å. Its energy and levels include that rearrangement. With the passivant: In HSE06 the far atoms' potential fits the model of charge +5 and +4 poorly, so its correction is less sure.", "HSE06": 2.14, "r²SCAN": 1.16}]}, {"quantity": "the level +1/0 with the passivant, in eV over the valence edge of amorphous InGa₃Zn₂O₈", "methods_and_checks": ["Plane-wave PAW DFT, with waves that fade out about a cutoff of 510 eV and end at 561, the one k-point (¼, ¼, ¼) and 0.01 eV of Gaussian smearing. The meta-GGA r²SCAN and the screened hybrid HSE06 each relaxed all the atoms, at a fixed lattice. The learned potential PET-MAD proposed the forms. Each defect is in its lowest held charge, and a group such as OH is whole unless a note says otherwise. A layer's band edges are calculated apart, in the same functional on a k-mesh, and lined up by the potential at its inner atoms. They are the bulk material's, and lack a thin layer's confinement, though a monolayer's are those of the lone sheet. A crystal's have r²SCAN's shift from spin–orbit coupling, which nothing else has, and a glass's lie in the tails of its bands. Against 10 measured activation energies of H₂'s reaction with dangling bonds and of the H's loss, with zero-point terms, HSE06 was 0.35 eV off on average (16% of their size). That missed our marks, but beat predicting no change between like cases. The others' mean misses were: HISS 0.36 eV (17%), r²SCAN 0.39 eV (18%). At the Si and Ge of a channel, its barriers counted from H₂ in the gas were on average 0.33 eV too low (21%), and its energies to free an H atom 0.48 eV too high (18%). Some of the measured barriers count from H₂ dissolved in the oxide, which could move that first error by 0.1 eV (6%) either way. Those are all in Si, SiGe, SiC or SiO₂, and no other material's, passivant's or step's energy was checked. r²SCAN's anharmonic X–H stretches were on average 2.6% from 12 measured ones, some of them on free surfaces. That failed our check, as it did no better between like cases than predicting no change. Against 10 measured levels of dangling bonds at Si and SiC under SiO₂, HSE06 was 0.58 eV off on average (28% of the gap). That failed our check, as it did no better between like cases than predicting no change. On Si its +1/0 levels were on average 0.31 eV too low (28%), and its 0/−1 levels 0.13 eV too high (12%). On SiC those of a C adatom over a second-layer C, which may not be the measured centre, were 2.01 eV too high (62%). Against 46 measured levels of main-group defects in bulk crystals, placed in the middle of such stacks' channels, HSE06 gave a value for 43, and was 0.13 eV off on average (7% of the gap). That missed our marks, but beat predicting no change between like cases. Against 24 measured levels of transition metals placed likewise, HSE06 was 0.18 eV off on average (13% of the gap). That passed our check. Against 9 measured levels in insulators, which are less surely assigned, HSE06 gave a value for 7, and was 0.54 eV off on average (8% of the insulator's calculated gap), mostly too low. That missed our marks, but beat predicting no change between like cases. Against 36 measured valence offsets at insulators, HSE06 was 0.73 eV off on average (36% of their size), mostly too low. That missed our marks, but beat predicting no change between like cases. HSE06's isotropic hyperfine couplings were a median of 22% from 9 measured ones. That missed our marks, but beat predicting no change between like cases."], "members": [{"member": "at a depth of 0.3 Å (O216, which was bonded to one Al, one Ga and one Zn)", "note": "In HSE06 these two charges are never the lowest together. In HSE06's charge +5 the passivant has left the vacancy's neighbours, and bonds only to O138. That charge's energies and levels are those of the open vacancy with the passivant beside it. Bare: In charge +2 the atoms ended in different forms in HSE06 and r²SCAN, so part of their difference is one of structure. Bare: In HSE06's charge +2 the stack has rebonded well beyond the defect, and an atom over 5 Å away has moved by over 1 Å. Its energy and levels include that rearrangement. With the passivant: In r²SCAN charge +5 lies 1.25 eV lower, by its relaxation alone, once the defect has moved to a site nearby, which isn't counted here. With the passivant: In HSE06 these atoms have left their sites in the clean stack, by up to 3.2 Å: in charge +5, +4, +3 and +2, O138. The energies and levels of such a charge include that rearrangement. With the passivant: In charge +1 the atoms ended in different forms in HSE06 and r²SCAN, so part of their difference is one of structure. With the passivant: In HSE06 the far atoms' potential fits the model of charge +5 poorly, so its correction is less sure. ", "r²SCAN": 0.83}, {"member": "at a depth of 1.1 Å (O117, which was bonded to two Ga and one In)", "note": "In HSE06 these two charges are never the lowest together. In HSE06's charge +5 the passivant has left the vacancy's neighbours, and bonds only to O83 and O225. The stack's own O83 lies within 1.2 Å of the vacant site, so that charge's energies and levels aren't those of an open vacancy. With the passivant: In HSE06 these atoms have left their sites in the clean stack, by up to 2.3 Å: in charge +5, O83; in charge +4, N271 and O83; in charge +3, +2 and +1, N271. The energies and levels of such a charge include that rearrangement. With the passivant: In HSE06's charge +5, +4 and +3 the stack has rebonded well beyond the defect, and an atom over 5 Å away has moved by over 1 Å. Its energy and levels include that rearrangement. With the passivant: In HSE06 the far atoms' potential fits the model of charge +5 and +4 poorly, so its correction is less sure.", "r²SCAN": 1.27}, {"member": "at a depth of 2.6 Å (O74, which was bonded to two Zn and one Ga)", "note": "In HSE06 these two charges are never the lowest together. In HSE06's charge +4 the passivant has left the vacancy's neighbours, and bonds only to O103. That charge's energies and levels are those of the open vacancy with the passivant beside it. In HSE06's charge +3 and +2 the passivated vacancy has moved or spread, by the test that the bare one has. Such a charge's energies and levels include that rearrangement. Bare: In charge +2 and +1 the atoms ended in different forms in HSE06 and r²SCAN, so part of their difference is one of structure. Bare: In HSE06's charge +2 the stack has rebonded well beyond the defect, and an atom over 5 Å away has moved by over 1 Å. Its energy and levels include that rearrangement. With the passivant: In HSE06 these atoms have left their sites in the clean stack, by up to 2.9 Å: in charge +5, N271 and Zn60; in charge +4, Zn60 and O83; in charge +3 and +2, N271 and O83. The energies and levels of such a charge include that rearrangement. With the passivant: In HSE06's charge +5 and +4 the stack has rebonded well beyond the defect, and an atom over 5 Å away has moved by over 1 Å. Its energy and levels include that rearrangement. With the passivant: In HSE06 the far atoms' potential fits the model of charge +5, +4 and +3 poorly, so its correction is less sure.", "HSE06": 2.82, "HISS": 3.22, "r²SCAN": 1.69}, {"member": "at a depth of 4.9 Å (O75, which was bonded to one Ga, one In and one Zn)", "note": "In HSE06's charge +5 and +4 the passivated vacancy has moved or spread, by the test that the bare one has. Such a charge's energies and levels include that rearrangement. With the passivant: In HSE06 these atoms have left their sites in the clean stack, by up to 2.4 Å: in charge +5 and +4, N271, Zn50 and O224; in charge +3, N271 and O224; in charge +2, O224. The energies and levels of such a charge include that rearrangement. ", "HSE06": 2.07, "HISS": 2.39, "TASK": 0.91, "r²SCAN": 1.01}]}, {"quantity": "the level 0/−1 with the passivant, in eV over the valence edge of amorphous InGa₃Zn₂O₈", "methods_and_checks": ["Plane-wave PAW DFT, with waves that fade out about a cutoff of 510 eV and end at 561, the one k-point (¼, ¼, ¼) and 0.01 eV of Gaussian smearing. The meta-GGA r²SCAN and the screened hybrid HSE06 each relaxed all the atoms, at a fixed lattice. The learned potential PET-MAD proposed the forms. Each defect is in its lowest held charge, and a group such as OH is whole unless a note says otherwise. A layer's band edges are calculated apart, in the same functional on a k-mesh, and lined up by the potential at its inner atoms. They are the bulk material's, and lack a thin layer's confinement, though a monolayer's are those of the lone sheet. A crystal's have r²SCAN's shift from spin–orbit coupling, which nothing else has, and a glass's lie in the tails of its bands. Against 10 measured activation energies of H₂'s reaction with dangling bonds and of the H's loss, with zero-point terms, HSE06 was 0.35 eV off on average (16% of their size). That missed our marks, but beat predicting no change between like cases. The others' mean misses were: HISS 0.36 eV (17%), r²SCAN 0.39 eV (18%). At the Si and Ge of a channel, its barriers counted from H₂ in the gas were on average 0.33 eV too low (21%), and its energies to free an H atom 0.48 eV too high (18%). Some of the measured barriers count from H₂ dissolved in the oxide, which could move that first error by 0.1 eV (6%) either way. Those are all in Si, SiGe, SiC or SiO₂, and no other material's, passivant's or step's energy was checked. r²SCAN's anharmonic X–H stretches were on average 2.6% from 12 measured ones, some of them on free surfaces. That failed our check, as it did no better between like cases than predicting no change. Against 10 measured levels of dangling bonds at Si and SiC under SiO₂, HSE06 was 0.58 eV off on average (28% of the gap). That failed our check, as it did no better between like cases than predicting no change. On Si its +1/0 levels were on average 0.31 eV too low (28%), and its 0/−1 levels 0.13 eV too high (12%). On SiC those of a C adatom over a second-layer C, which may not be the measured centre, were 2.01 eV too high (62%). Against 46 measured levels of main-group defects in bulk crystals, placed in the middle of such stacks' channels, HSE06 gave a value for 43, and was 0.13 eV off on average (7% of the gap). That missed our marks, but beat predicting no change between like cases. Against 24 measured levels of transition metals placed likewise, HSE06 was 0.18 eV off on average (13% of the gap). That passed our check. Against 9 measured levels in insulators, which are less surely assigned, HSE06 gave a value for 7, and was 0.54 eV off on average (8% of the insulator's calculated gap), mostly too low. That missed our marks, but beat predicting no change between like cases. Against 36 measured valence offsets at insulators, HSE06 was 0.73 eV off on average (36% of their size), mostly too low. That missed our marks, but beat predicting no change between like cases. HSE06's isotropic hyperfine couplings were a median of 22% from 9 measured ones. That missed our marks, but beat predicting no change between like cases."], "members": [{"member": "at a depth of 0.3 Å (O216, which was bonded to one Al, one Ga and one Zn)", "note": "In HSE06 these two charges are never the lowest together. In HSE06's charge +5 the passivant has left the vacancy's neighbours, and bonds only to O138. That charge's energies and levels are those of the open vacancy with the passivant beside it. Bare: In charge +2 the atoms ended in different forms in HSE06 and r²SCAN, so part of their difference is one of structure. Bare: In HSE06's charge +2 the stack has rebonded well beyond the defect, and an atom over 5 Å away has moved by over 1 Å. Its energy and levels include that rearrangement. With the passivant: In r²SCAN charge +5 lies 1.25 eV lower, by its relaxation alone, once the defect has moved to a site nearby, which isn't counted here. With the passivant: In HSE06 these atoms have left their sites in the clean stack, by up to 3.2 Å: in charge +5, +4, +3 and +2, O138. The energies and levels of such a charge include that rearrangement. With the passivant: In charge +1 the atoms ended in different forms in HSE06 and r²SCAN, so part of their difference is one of structure. With the passivant: In HSE06 the far atoms' potential fits the model of charge +5 poorly, so its correction is less sure. ", "HSE06": 2.44, "HISS": 3.19, "TASK": 1.39, "r²SCAN": 1.59}, {"member": "at a depth of 1.1 Å (O117, which was bonded to two Ga and one In)", "note": "In HSE06 these two charges are never the lowest together. In HSE06's charge +5 the passivant has left the vacancy's neighbours, and bonds only to O83 and O225. The stack's own O83 lies within 1.2 Å of the vacant site, so that charge's energies and levels aren't those of an open vacancy. With the passivant: In HSE06 these atoms have left their sites in the clean stack, by up to 2.3 Å: in charge +5, O83; in charge +4, N271 and O83; in charge +3, +2 and +1, N271. The energies and levels of such a charge include that rearrangement. With the passivant: In HSE06's charge +5, +4 and +3 the stack has rebonded well beyond the defect, and an atom over 5 Å away has moved by over 1 Å. Its energy and levels include that rearrangement. With the passivant: In HSE06 the far atoms' potential fits the model of charge +5 and +4 poorly, so its correction is less sure.", "HSE06": 1.7, "HISS": 2.44, "TASK": 0.66, "r²SCAN": 0.82}, {"member": "at a depth of 2.6 Å (O74, which was bonded to two Zn and one Ga)", "note": "In HSE06 these two charges are never the lowest together. In HSE06's charge +4 the passivant has left the vacancy's neighbours, and bonds only to O103. That charge's energies and levels are those of the open vacancy with the passivant beside it. In HSE06's charge +3 and +2 the passivated vacancy has moved or spread, by the test that the bare one has. Such a charge's energies and levels include that rearrangement. Bare: In charge +2 and +1 the atoms ended in different forms in HSE06 and r²SCAN, so part of their difference is one of structure. Bare: In HSE06's charge +2 the stack has rebonded well beyond the defect, and an atom over 5 Å away has moved by over 1 Å. Its energy and levels include that rearrangement. With the passivant: In HSE06 these atoms have left their sites in the clean stack, by up to 2.9 Å: in charge +5, N271 and Zn60; in charge +4, Zn60 and O83; in charge +3 and +2, N271 and O83. The energies and levels of such a charge include that rearrangement. With the passivant: In HSE06's charge +5 and +4 the stack has rebonded well beyond the defect, and an atom over 5 Å away has moved by over 1 Å. Its energy and levels include that rearrangement. With the passivant: In HSE06 the far atoms' potential fits the model of charge +5, +4 and +3 poorly, so its correction is less sure.", "HISS": 2.8, "r²SCAN": 1.15}, {"member": "at a depth of 4.9 Å (O75, which was bonded to one Ga, one In and one Zn)", "note": "In HSE06's charge +5 and +4 the passivated vacancy has moved or spread, by the test that the bare one has. Such a charge's energies and levels include that rearrangement. With the passivant: In HSE06 these atoms have left their sites in the clean stack, by up to 2.4 Å: in charge +5 and +4, N271, Zn50 and O224; in charge +3, N271 and O224; in charge +2, O224. The energies and levels of such a charge include that rearrangement. ", "HSE06": 2.51, "HISS": 3.15, "TASK": 1.78, "r²SCAN": 1.69}]}]}